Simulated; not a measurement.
{"molecule": "MgCp2", "what": "The cross section and rate for the ionisation of bis(cyclopentadienyl)magnesium by electrons, with its polarisability, in the gas", "formula": "C10H10Mg", "ligands": {"Cp": "cyclopentadienyl"}, "about": "Each species is calculated as one molecule in vacuum, in its lowest form found. Molecules are chosen to fill series, and some have never been made.", "series": ["The ions of MCp2, in the gas", "The ions of MgCpX, in the gas", "The ions of MgX2, in the gas", "The ions of MgCp₂₋ₙHₙ, in the gas", "The ions of MgCp₂₋ₙ(iPr)ₙ, in the gas", "The ions of MgCp₂₋ₙ(tBu)ₙ, in the gas", "The ions of MgCp₂₋ₙ(CF3)ₙ, in the gas", "The ions of MgCp₂₋ₙ(vinyl)ₙ, in the gas", "The ions of MgCp₂₋ₙPhₙ, in the gas", "The ions of MgCp₂₋ₙ(SiH3)ₙ, in the gas", "The ions of MgCp₂₋ₙ(SiMe3)ₙ, in the gas", "The ions of MgCp₂₋ₙClₙ, in the gas", "The ions of MgCp₂₋ₙBrₙ, in the gas", "The ions of MgCp₂₋ₙ(NCO)ₙ, in the gas", "The ions of MgCp₂₋ₙ(NHMe)ₙ, in the gas", "The ions of MgCp₂₋ₙ(SH)ₙ, in the gas", "The ions of MgCp₂₋ₙ(SMe)ₙ, in the gas"], "method": {"structure": "The lowest form found of the neutral, a singlet, from starts that the learned potential OrbMol-v2 proposed. It was relaxed in ωB97X-D3(BJ), in PySCF.", "cross_section": "The binary-encounter-Bethe (BEB) model of Kim and Rudd (Phys. Rev. A 50, 3954), a formula with no fitted constant, on the binding and kinetic energies of Hartree–Fock orbitals from PySCF 2.15.1. Those are in def2-TZVP. The level with the largest share (100%) of the orbital that ωB97X-D3(BJ)'s ion lacks is moved to ωB97M-V's vertical ionisation energy, as is any that lies above that, and the others keep Hartree–Fock's energies, which are often too deep. The rates depend strongly on those levels, so they're rougher than the peak. It's the total over all the ions that a collision gives, but leaves out excitation followed by autoionisation. Orbitals of like energies are listed together. Atoms beyond Ne have that basis uncontracted, and SBKJC core potentials, after Huo and Kim (Chem. Phys. Lett. 319, 576). Ionisation from those cores is left out.", "on_G₀W₀'s_levels": "The same sum, on ωB97X-D3(BJ)'s orbitals in that basis, with their binding energies from PySCF's G₀W₀ (density-fitted, by analytic continuation), and with no level moved. Each estimates a band of the photoelectron spectrum, without spin–orbit coupling, though beyond about 20 eV a real band often breaks up into satellites. Levels that DFT puts deeper than 40 eV only keep DFT's energies, and are marked so. A level's make-up is Löwdin's, in the free atoms' orbitals.", "dipole_and_polarisability": "ωB97M-V without its VV10 term, in PySCF, with all electrons in x2c-TZVPPall and diffuse functions. The polarisability is the electronic part alone, from the dipole in small static fields."}, "checks_against_measurements": ["On 13 measured peak cross sections of main-group molecules (etchants, CO2 and halides of Si, Ga, Ge and Sn), BEB on Hartree–Fock's levels is off by a mean of 1.54 Å² (20.6%), and it misses the limits that were set beforehand (20% in values, 50% in their differences, and 85% of those with the right sign). Its mean signed error is -9.8%, and its largest is 3.71 Å². Its differences between related molecules are 38% off, and 10 of the 11 that are clearly not zero have the right sign. On those 13, BEB on G₀W₀'s levels is off by 22.7%, and misses the limits too. On 7 more (alcohols, oxides of nitrogen and C2H2), which are too few to judge, the two are off by 12.5% and 20.6%, or 16.1% and 19.5% with a rough value for SiMe4.", "The rates, and the cross sections away from the peak, aren't checked.", "On 240 measured photoelectron bands up to 20 eV, of 50 small closed-shell molecules with no metal (matched in order), G₀W₀ is off by a mean of 0.24 eV (1.6%) and at most 1.0 eV, which passes the limit of 3% that was set beforehand. On 58 measured first bands of closed shells, many with heavy atoms, G₀W₀ is off by a mean of 0.15 eV (1.3%) and at most 0.5 eV, which passes the limit of 3% that was set beforehand. Radicals' aren't checked.", "On 16 measured polarisabilities (of hydrides, halides, three metallocenes and OsO4), ωB97M-V is off by a mean of 0.31 Å³ (3.6%), which passes the limit of 6% that was set beforehand, as do its trends. It had no case like this one, so this counts as unchecked."], "vertical_ionisation_energy_eV": {"ωB97M-V": 8.25, "PBE0-D3(BJ)": 7.92, "r²SCAN-D4": 7.77, "B2GP-PLYP-D3(BJ)": 8.08, "CCSD(T)": 8.23}, "Hartree–Fock_orbitals_[binding_eV,kinetic_eV,electrons]": [[8.2, 29.8, 4, "moved to the ionisation energy"], [9.1, 25.6, 4], [14.1, 36.6, 8], [14.2, 24.4, 2], [14.8, 34.1, 8], [15.1, 21.3, 2], [19.0, 25.7, 4], [19.9, 35.4, 8], [25.9, 40.9, 8], [31.7, 37.4, 4], [305.4, 435.9, 20]], "BEB_cross_section_Å²": {"10 eV": 1.11, "12 eV": 2.73, "15 eV": 5.0, "20 eV": 9.93, "30 eV": 17.2, "50 eV": 23.1, "70 eV": 24.2, "100 eV": 23.3, "200 eV": 18.2, "500 eV": 10.5, "1000 eV": 6.36}, "its_peak": {"eV": 70, "Å²": 24.2}, "BEB_rate_coefficient_for_Maxwellian_electrons_m³_per_s": {"kT = 2 eV": {"value": 1.3e-15, "with_the_methods'_highest_and_lowest_ionisation_energies": [1.3e-15, 1.6e-15]}, "kT = 3 eV": {"value": 7.9e-15, "with_the_methods'_highest_and_lowest_ionisation_energies": [7.9e-15, 9.1e-15]}, "kT = 5 eV": {"value": 4.1e-14, "with_the_methods'_highest_and_lowest_ionisation_energies": [4.1e-14, 4.4e-14]}, "kT = 10 eV": {"value": 1.8e-13, "with_the_methods'_highest_and_lowest_ionisation_energies": [1.8e-13, 1.9e-13]}}, "on_G₀W₀'s_levels": {"G₀W₀_levels_[binding_eV,kinetic_eV,electrons,make-up]": [[8.3, 31.7, 4, "98% C 2p"], [9.1, 27.3, 4, "98% C 2p"], [12.9, 25.8, 2, "94% C 2p"], [13.0, 37.1, 8, "78% C 2p"], [13.6, 35.0, 8, "70% C 2p, 27% H 1s"], [13.7, 22.1, 2, "90% C 2p"], [17.3, 26.1, 4, "57% C 2p, 30% H 1s"], [17.8, 36.3, 8, "48% C 2p, 25% C 2s"], [22.3, 41.7, 8, "56% C 2s, 30% C 2p"], [26.8, 38.0, 4, "65% C 2s, 25% C 2p"], [279.5, 435.4, 20, "99% C 1s", "DFT's"]], "BEB_cross_section_Å²": {"10 eV": 1.06, "12 eV": 2.62, "15 eV": 5.69, "20 eV": 11.4, "30 eV": 19.7, "50 eV": 25.9, "70 eV": 26.9, "100 eV": 25.8, "200 eV": 20.0, "500 eV": 11.5, "1000 eV": 6.95}, "its_peak": {"eV": 68, "Å²": 26.9}, "BEB_rate_coefficient_for_Maxwellian_electrons_m³_per_s": {"kT = 2 eV": 1.3e-15, "kT = 3 eV": 8.4e-15, "kT = 5 eV": 4.5e-14, "kT = 10 eV": 2.1e-13}, "agreement": "Its first level, at 8.29 eV, is 1% above ωB97M-V's vertical ionisation energy. Its peak is 11% above that on Hartree–Fock's levels, and its rate at kT = 3 eV is 7% above theirs."}, "in_ωB97M-V": {"dipole_moment_D": 0.0, "mean_polarisability_Å³": 18.0}, "atoms_in_ωB97X-D3(BJ)_Å": "Mg 0.000 0.000 0.000; C 0.707 0.119 -2.208; C 1.070 1.336 -1.568; C -0.125 1.998 -1.174; C -1.226 1.191 -1.571; C -0.712 0.029 -2.209; H 1.396 -0.610 -2.637; H 2.086 1.705 -1.421; H -0.187 2.964 -0.671; H -2.281 1.429 -1.426; H -1.303 -0.781 -2.640; C 0.604 0.023 2.241; C 1.254 -1.082 1.626; C 0.252 -1.985 1.176; C -1.016 -1.438 1.513; C -0.799 -0.197 2.171; H 1.096 0.881 2.702; H 2.332 -1.220 1.531; H 0.427 -2.939 0.675; H -1.986 -1.898 1.315; H -1.572 0.463 2.567", "run_times": ["ωB97X-D3(BJ) relaxations of a neutral species, with its vibrations, and its single points in four functionals and with spin–orbit coupling, and its ions at that structure, its Hartree–Fock orbitals and its dipole in small fields, in PySCF (21 atoms): 1,203 s on 16 vCPUs (Intel Xeon).", "ωB97X-D3(BJ) single points of a neutral and its cation, with the neutral's Hartree–Fock orbitals and G0W0 levels, in PySCF (21 atoms): 193 s on 16 vCPUs (AMD EPYC)."]}